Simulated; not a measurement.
{"formula": "CmBr3", "space_group": "Cmcm", "property": "one free layer's structure and bands, and the energy to peel it off the crystal", "method": {"name": "r²SCAN+rVV10, with HSE06 for the gap that is marked so", "program": "dft", "known_error": "Layers with moments or a Hubbard U are all but untested against measurement, and in our tests of r²SCAN+rVV10 on others its exfoliation energies lay within the wide scatter of measurements for three crystals and 35% under the one measurement for a fourth, the gaps of 11 monolayers were on average a fifth narrower than tunnelling spectra give on a substrate (which itself narrows them), and the ionisation energies of three dichalcogenides were within 0.15 eV of the usual values on a substrate, so that with the narrow gaps their affinities came out 0.4 to 0.6 eV too large, while wide-gap BN's ionisation energy was 1.5 eV too small. Those tests were all without HSE06."}, "notes": ["The gap is called direct or indirect in the zone of the layer's magnetic cell.", "X lies along the layer's a, and Y along its b.", "The layer's other figures leave out spin–orbit coupling.", "The free layer keeps the order of spins that it has within the crystal, and no other was tried.", "The shortest contact between the crystal's layers is Br–Br.", "The layer was relaxed with about 14 Å of vacuum between its images, keeping its symmetry, and wasn't tested for distortions or unstable vibrations. Its cell is converged to about 0.3% by its stress, with any steps made between relaxations in fixed cells.", "The space group and the ground state are the bulk crystal's, as are the sizes of the errors in the later notes, though their warnings about the method hold for the layer too.", "The remaining notes are on the crystal's structure and ground state.", "Nearly all the compounds of Cm from which the hull is built are copies of like elements' compounds, so a missing competing phase is likelier than usual.", "The gap of a halide in r²SCAN+rVV10 is typically 25 to 35% too narrow, by our tests.", "With spin–orbit coupling a gap in r²SCAN+rVV10 is usually too narrow, so it needn't be nearer the real one than the gap without.", "r²SCAN+rVV10 can choose the wrong magnetic order, or give one to a crystal that really has none."], "caution": "Some of these results are doubtful; see the notes after them.", "values": {"exfoliation_energy_meV_per_Å2": 15.4, "exfoliation_energy_meV_per_atom": 71, "layer_band_gap_eV": 3.03, "layer_gap_is_direct": null, "layer_least_direct_gap_eV": 3.06, "layer_least_direct_gap_at": "X", "layer_band_gap_hse06_eV": 4.27, "layer_band_gap_with_spin_orbit_eV": 2.78, "layer_ionisation_energy_eV": 7.16, "layer_electron_affinity_eV": 4.13, "layer_magnetic_order": "antiferromagnetic", "layer_thickness_between_outermost_nuclei_Å": 4.33, "layer_strain_when_freed_percent": {"least": -0.6, "greatest": 0.1}, "layer_spacing_in_the_crystal_Å": 6.33, "shortest_contact_between_layers_Å": 3.87}, "structure": {"free_layer": {"layer_group_in_its_standard_setting": "pmmn", "cell": {"a": 8.041, "b": 9.132, "gamma": 90.0}, "columns": ["element", "x", "y", "height_Å", "moment_within_its_sphere_μB"], "atoms": [["Cm", 0.375, 0.75, -0.127, 6.76], ["Cm", 0.875, 0.75, -0.127, -6.76], ["Cm", 0.125, 0.25, 0.127, 6.76], ["Cm", 0.625, 0.25, 0.127, -6.76], ["Br", 0.125, 0.75, -2.165, 0.0], ["Br", 0.625, 0.75, -2.165, 0.0], ["Br", 0.375, 0.0665, -1.335, 0.0], ["Br", 0.375, 0.4335, -1.335, 0.0], ["Br", 0.875, 0.0665, -1.335, 0.0], ["Br", 0.875, 0.4335, -1.335, 0.0], ["Br", 0.125, 0.5665, 1.335, 0.0], ["Br", 0.125, 0.9335, 1.335, 0.0], ["Br", 0.625, 0.5665, 1.335, 0.0], ["Br", 0.625, 0.9335, 1.335, 0.0], ["Br", 0.375, 0.25, 2.165, 0.0], ["Br", 0.875, 0.25, 2.165, 0.0]], "relaxed_in": "r²SCAN+rVV10"}, "bulk_crystal": {"cell": {"a": 4.046, "b": 12.669, "c": 9.12}, "sites": [["Cm", "4c", 0, 0.2431, 0.25], ["Br", "4c", 0, 0.5816, 0.25], ["Br", "8f", 0, 0.1452, 0.5653]], "relaxed_in": "r²SCAN+rVV10", "starting_structure": "a guess, made by putting other elements into another crystal's structure, with its cell estimated from like compounds, by learned potentials and a fit to DFT's volumes"}}, "ground_state": {"method": "r²SCAN+rVV10", "program": "dft", "energy_above_hull_meV_per_atom": 0, "magnetic_order": "antiferromagnetic"}, "notes_on_the_results": {"notes": ["The layer's gap comes out indirect, with its valence top at Γ and its conduction bottom at X, but by under 0.1 eV, too little for the method to settle.", "In HSE06, by the DFT code, at the same positions and without spin–orbit coupling, the layer's gap is 4.27 eV. The crystal's gap in HSE06 is 3.92 eV.", "In the DFT code's r²SCAN+rVV10, the layer's gap is 2.78 eV with spin–orbit coupling and 3.03 eV without. The run with the coupling was started with the spins along the layer's normal.", "The cell given is the layer's magnetic one, with 2 times the area of its chemical cell.", "The layer keeps about the crystal's gap, which suggests that its f electrons fill the same orbitals. If they don't, the exfoliation energy may be far off."]}, "run_times": {"this_property": ["r²SCAN+rVV10 single point, 12 runs (16 atoms, spin-polarised): from 33 s (45 k-points) to 90 s (9 k-points, cell with vacuum) on 16 vCPUs (Intel Xeon), summing to 11 min.", "r²SCAN+rVV10 relaxation in a fixed cell, 4 runs (16 atoms, 9 k-points, spin-polarised, cell with vacuum, 4 steps): 81 s to 3.8 min each on 16 vCPUs, summing to 11 min.", "r²SCAN+rVV10 single point with band energies, 5 runs (16 atoms, spin-polarised, cell with vacuum): from 79 s (8 k-points, bands at 12 k-points) to 2.3 min (9 k-points, bands at 35 k-points) on 16 vCPUs (Intel Xeon), summing to 8.9 min.", "HSE06 single point with band energies (16 atoms, 4 k-points, bands at 1 k-point, spin-polarised, cell with vacuum): 4.8 min on 32 vCPUs (Intel Xeon).", "HSE06 single point with band energies, 2 runs (16 atoms, 20 k-points, spin-polarised): 5.2 min (bands at 1 k-point) and 5.6 min (bands at 2 k-points) on 16 vCPUs (Intel Xeon).", "r²SCAN+rVV10+SOC single point with band energies, 2 runs (16 atoms, 8 k-points, cell with vacuum): 4.7 min (bands at 12 k-points) and 15 min (with a search for the band edges over many further k-points) on 16 vCPUs.", "Together these used 19 vCPU-hours."]}}